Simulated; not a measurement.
{"formula": "C5H7Cl2N5O", "space_group": "Pnma", "property": "refractive index and optical absorption", "method": {"name": "r²SCAN+rVV10 by independent particles, moved to HSE06's gap, without excitons, local fields, phonons or spin–orbit coupling", "program": "dft", "known_error": "In our tests on three crystals of molecules or rare-gas atoms the refractive index was 6 to 9% too high, partly because their relaxed cells are denser than the measured ones."}, "notes": ["Local fields, which are strong in a molecule or a molecular ion, would lower the index most along its bonds, and can halve the birefringence, though they hardly changed a carbonate's.", "The onsets rest on HSE06's gap, which is too narrow in such crystals, and leave out excitons, which lower a real edge and so take back much of that error, or reverse it. In our two tests, that gap lay 0.3 and 0.4 eV above the measured edge of absorption.", "The remaining notes are on the crystal's structure and ground state.", "In a crystal of molecules, the gap in r²SCAN+rVV10 was typically 35 to 45% narrower than by G₀W₀ in our tests."], "values": {"refractive_index_at_long_wavelengths": 1.76, "electronic_permittivity": 3.11, "refractive_index_at_589_nm": 1.8, "refractive_index_at_589_nm_by_polarisation": {"along a": 1.95, "along b": 1.54, "along c": 1.9}, "birefringence_at_long_wavelengths": 0.366, "birefringence_at_589_nm": 0.407, "abbe_number": 26, "onset_of_direct_absorption_at_1_per_μm_eV": 4.52, "onset_above_band_gap_eV": 0.08, "onset_of_direct_absorption_at_10_per_μm_eV": 4.57, "direct_absorption_at_589_nm_per_μm": 0, "efficiency_of_an_ideal_solar_cell_0.5_μm_thick_by_direct_absorption_percent": 0.0}, "structure": {"cell": {"a": 13.596, "b": 6.391, "c": 9.8}, "sites": [["C", "4c", 0.0568, 0.25, 0.1903], ["C", "4c", 0.0942, 0.25, 0.408], ["C", "4c", 0.1798, 0.25, 0.3342], ["C", "4c", 0.1806, 0.25, 0.6127], ["C", "4c", 0.2736, 0.25, 0.3982], ["H", "4c", 0.0136, 0.25, 0.098], ["H", "4c", 0.0291, 0.25, 0.6042], ["H", "4c", 0.1183, 0.25, 0.7988], ["H", "4c", 0.205, 0.25, 0.1193], ["H", "4c", 0.2482, 0.25, 0.8], ["H", "4c", 0.3313, 0.25, 0.5929], ["H", "4c", 0.4445, 0.25, 0.1597], ["O", "4c", 0.3542, 0.25, 0.3439], ["N", "4c", 0.0185, 0.25, 0.3174], ["N", "4c", 0.0925, 0.25, 0.5467], ["N", "4c", 0.1537, 0.25, 0.1988], ["N", "4c", 0.1836, 0.25, 0.7464], ["N", "4c", 0.2646, 0.25, 0.5401], ["Cl", "4c", 0.3284, 0.25, -0.0002], ["Cl", "4c", 0.4657, 0.25, 0.677]], "relaxed_in": "r²SCAN+rVV10", "starting_structure": "a measured one from the Crystallography Open Database"}, "ground_state": {"method": "r²SCAN+rVV10", "program": "dft", "energy_above_hull_meV_per_atom": 97, "magnetic_order": "none"}, "notes_on_the_results": {"notes": ["Every transition is moved up by 0.87 eV, which makes the least direct gap 4.49 eV, as in HSE06. The band gap in HSE06 is 4.44 eV, and without phonons nothing is absorbed between the two.", "The transition across r²SCAN+rVV10's least direct gap, at Γ, is forbidden or nearly so: its Kane energy 2|p|²/m is under 0.01 eV. The first transition at that point whose mean Kane energy is 1 eV or more lies 0.06 eV higher. But absorption is strong just above that gap, so the transition across the least direct gap doesn't describe the edge.", "The polarisations' onsets lie close together: their spread, from where one reaches 1 per μm to where all do, is 0.06 eV.", "Up to 11 eV, the mean ε₂, smoothed by 0.1 eV, has 6 peaks, of which the lowest in energy and the most prominent are 2.8 at 4.8 eV, 3.3 at 5.5 eV, 2.7 at 6.3 eV and 3.0 at 8.0 eV."]}, "run_times": {"this_property": ["HSE06 single point with band energies (80 atoms, 8 k-points, bands at 6 k-points): 21 s on 32 vCPUs (AMD EPYC).", "r²SCAN+rVV10 single point with independent-particle optics (80 atoms, 24 k-points, 12-point k-mesh for the optics, 344 bands, k·p interpolation between the k-points): 35 s on 16 vCPUs (AMD EPYC).", "r²SCAN+rVV10 single point with independent-particle optics (80 atoms, 24 k-points, 1 k-point for the optics, 123 empty bands): 84 s on 16 vCPUs (Intel Xeon).", "Together these used 43 vCPU-minutes."]}}